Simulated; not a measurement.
{"formula": "SrMnAsO6", "space_group": "P312", "property": "plasma frequency and Fermi velocity", "method": {"name": "r²SCAN+U (U = 1.7 eV on Mn)", "program": "The DFT code and BoltzTraP2 26.3.1", "known_error": "In our tests on 28 metals, its plasma frequencies missed the measured ones by 13% in the median and were mostly too high, most of all in the magnets Fe and FeSn, at 1.7 and 2.6 times the measured."}, "notes": ["BoltzTraP2 interpolated the bands from 600 irreducible k-points. The sums over the Fermi surface are at 300 K, without spin–orbit coupling. The plasma frequency is Drude's, unscreened. All electrons are taken to have one mean free path λ, which isn't calculated. Correlations that make electrons heavier are left out.", "These figures depend on the U, and this method can leave a real Mott insulator metallic.", "These are the figures of the magnetic order that is given, and can change much with that order.", "The remaining notes are on the crystal's structure and ground state.", "r²SCAN+U can choose the wrong magnetic order, or give one to a crystal that really has none."], "caution": "Some of these results are doubtful; see the notes after them.", "structure": {"cell": {"a": 4.905, "c": 5.447}, "sites": [["Sr", "1a", 0, 0, 0], ["Mn", "1d", "1/3", "2/3", 0.5], ["As", "1f", "2/3", "1/3", 0.5], ["O", "6l", 0.3871, 0.0075, 0.3082]], "relaxed_in": "r²SCAN+U (U = 1.7 eV on Mn)", "starting_structure": "a calculated one from the Alexandria database"}, "values": {"plasma_frequency_eV": 0.46, "rms_fermi_velocity_1e5_m_per_s": 0.81, "resistivity_times_mean_free_path_1e-16_ohm_m2": 198, "lowest_plasma_frequency_eV": 0.39, "highest_plasma_frequency_eV": 0.49, "resistivity_times_mean_free_path_along_best_axis_1e-16_ohm_m2": 176, "resistivity_times_mean_free_path_along_worst_axis_1e-16_ohm_m2": 263, "spin_polarisation_of_current_percent": 100}, "ground_state": {"method": "r²SCAN+U", "program": "dft", "energy_above_hull_meV_per_atom": 107, "magnetic_order": "ferromagnetic"}, "notes_on_the_results": {"notes": ["The plasma frequency is 0.49 eV in the ab plane and 0.39 along c, with a root mean square of 0.46.", "The resistivity times λ is 176 × 10⁻¹⁶ Ω m² in the ab plane and 263 along c, with a harmonic mean of 198.", "The mean plasma frequency is 0.46 eV for the majority spin and 0.00 eV for the minority spin, which add in squares. In these sums the two spins have 0.16 and 0.00 states per eV and atom. With one relaxation time, the current's spin polarisation is 100%, in favour of the majority spin.", "In this method it has few carriers, whose number rests on a slight overlap of the bands, so these figures are only rough.", "The remaining notes are on the crystal's structure and ground state.", "The Mn ions lie on a symmetry axis and, by a rough count from the net moment, may have their d level partly filled, and no run started from a Jahn–Teller distortion that alternates from ion to ion. So r²SCAN+U could have missed a gap that needs such a distortion, or an order of the orbitals or charges.", "The crystal comes out as a metal with its U, which suits insulators: a U favours moments, and an order of charges or orbitals that would open a gap can be missed."]}, "run_times": {"this_property": ["r²SCAN+U single point with band energies, 5 runs (9 atoms, 10×10×10 k-mesh, spin-polarised): from 18 s (bands at 248 k-points) to 45 s (bands at 320 k-points) on 16 vCPUs (AMD EPYC), summing to 2.4 min.", "BoltzTraP2, band interpolation and Boltzmann transport, 3 runs (9 atoms, 4 bands): from 3 s (102 irreducible k-points) to 5 s (600 irreducible k-points) on 4 vCPUs (Intel Xeon), summing to 11 s.", "Together these used 39 vCPU-minutes."]}}